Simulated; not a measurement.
{"formula": "C13H19NO7", "space_group": "P2_1", "property": "effective masses", "method": {"name": "r²SCAN+rVV10 without spin–orbit coupling or phonons, as the bare bands' conductivity masses, averaged over each edge's carriers at 300 K", "program": "The DFT code and BoltzTraP2 26.3.1"}, "notes": ["A carrier's mass is the harmonic mean over directions.", "The distance to the next band is the least at one k-point, among the states within 0.1 eV of the edge.", "Values are capped at 50 mₑ. A heavier mass is only rough, and the interpolation's noise can make it far too light.", "Coordinates of k are in the reciprocal axes of the conventional cell.", "The remaining notes are on the crystal's structure and ground state.", "In a crystal of molecules, the gap in r²SCAN+rVV10 was typically 35 to 45% narrower than by G₀W₀ in our tests."], "structure": {"cell": {"a": 8.133, "b": 7.771, "c": 10.997, "beta": 107.56}, "sites": [["C", "2a", 0.005, 0, 0.058], ["C", "2a", 0.0259, 0.9239, 0.8516], ["C", "2a", 0.0728, 0.2535, 0.5046], ["C", "2a", 0.0633, 0.7482, 0.4281], ["C", "2a", 0.116, 0.9583, 0.9821], ["C", "2a", 0.1385, 0.8956, 0.2642], ["C", "2a", 0.1497, 0.4296, 0.1921], ["C", "2a", 0.1719, 0.5066, 0.9893], ["C", "2a", 0.2436, 0.7692, 0.5216], ["C", "2a", 0.2852, 0.5498, 0.9097], ["C", "2a", 0.3203, 0.9283, 0.3495], ["C", "2a", 0.374, 0.7853, 0.4484], ["C", "2a", 0.4353, 0.4862, 0.1724], ["H", "2a", 0.0517, 0.1488, 0.4357], ["H", "2a", 0.0634, 0.3772, 0.455], ["H", "2a", 0.0565, 0.6252, 0.3774], ["H", "2a", 0.0981, 0.8875, 0.7874], ["H", "2a", 0.1314, 0.7778, 0.2071], ["H", "2a", 0.2222, 0.399, 0.2895], ["H", "2a", 0.2082, 0.574, 0.8119], ["H", "2a", 0.264, 0.3331, 0.6473], ["H", "2a", 0.2475, 0.889, 0.5762], ["H", "2a", 0.3191, 0.0505, 0.3993], ["H", "2a", 0.3621, 0.664, 0.9475], ["H", "2a", 0.3753, 0.4451, 0.9105], ["H", "2a", 0.3787, 0.6624, 0.3997], ["H", "2a", 0.3722, 0.9572, 0.1851], ["H", "2a", 0.3776, 0.2928, 0.5081], ["H", "2a", 0.3964, 0.6032, 0.6422], ["H", "2a", 0.4694, 0.433, 0.2682], ["H", "2a", 0.4732, 0.6215, 0.1775], ["H", "2a", 0.5019, 0.4167, 0.1153], ["O", "2a", 0.0235, 0.8848, 0.3376], ["O", "2a", 0.0846, 0.0385, 0.1838], ["O", "2a", 0.2415, 0.2332, 0.5919], ["O", "2a", 0.2781, 0.9505, 0.0294], ["O", "2a", 0.2733, 0.6244, 0.6031], ["O", "2a", 0.4379, 0.9395, 0.2773], ["O", "2a", 0.4624, 0.3193, 0.4631], ["N", "2a", 0.2477, 0.4714, 0.1161]], "relaxed_in": "r²SCAN+rVV10", "starting_structure": "a measured one from the Crystallography Open Database"}, "values": {"electron_mass_mₑ": 8.4, "electron_masses_by_direction_mₑ": {"along b": 2.9, "along a": "over 50", "normal to the ab plane": "over 50"}, "electron_density_of_states_mass_mₑ": 9.9, "effective_density_of_conduction_states_at_300_K_per_cm3": 7.8e+20, "conduction_bottom_at": "zone-boundary point k = (0.5, 0, 0)", "distance_to_the_next_conduction_band_eV": 0.09, "hole_mass_mₑ": 7.5, "hole_masses_by_direction_mₑ": {"along b": 2.7, "along a": 35, "normal to the ab plane": "over 50"}, "hole_density_of_states_mass_mₑ": 7.7, "effective_density_of_valence_states_at_300_K_per_cm3": 5.4e+20, "valence_top_at": "zone-boundary point k = (0.5, 0, 0)", "distance_to_the_next_valence_band_eV": 0.17}, "ground_state": {"method": "r²SCAN+rVV10", "program": "dft", "energy_above_hull_meV_per_atom": 214, "magnetic_order": "none"}, "notes_on_the_results": {"notes": ["Electrons, whose edge lies at the zone-boundary point k = (0.5, 0, 0): 2.85 mₑ along b, 250 along a and 1500 normal to the ab plane, with a harmonic mean of 8.43. Their density-of-states mass, with all bands and valleys, is 9.85 mₑ. At the edge's own wavevector, the next band lies 0.25 eV higher. Among the states within 0.1 eV of the edge, that vertical distance falls to about 0.09 eV.", "Holes, whose edge lies at the zone-boundary point k = (0.5, 0, 0): 2.71 mₑ along b, 35.0 along a and 260 normal to the ab plane, with a harmonic mean of 7.48. Their density-of-states mass, with all bands and valleys, is 7.75 mₑ. At the edge's own wavevector, the next band lies 0.34 eV lower. Among the states within 0.1 eV of the edge, that vertical distance falls to about 0.17 eV.", "The remaining notes are on the crystal's structure and ground state.", "Its volume ends 6% smaller than in the measured structure from which it began. The calculation leaves out thermal and zero-point expansion."], "on_the_method": {"known_error": "We have no test on crystals of molecules or on bands as narrow as its electrons' and holes', whose masses depend strongly on the functional, and whose real carriers often hop as small polarons."}}, "run_times": {"this_property": ["r²SCAN+rVV10 single point with band energies, 6 runs (80 atoms, 18 k-points): from 22 s (bands at 2 k-points) to 5.4 min (bands at 320 k-points) on 16 vCPUs (Intel Xeon), summing to 13 min.", "BoltzTraP2, band interpolation and Boltzmann transport (80 atoms, 8 bands, 332 irreducible k-points): 4 s on 4 vCPUs (AMD EPYC).", "Together these used 3.5 vCPU-hours."]}}